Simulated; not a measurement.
{"formula": "Gd3Mg2Sb3O14", "space_group": "R-3m", "property": "electric field gradients and quadrupole couplings", "method": {"name": "r²SCAN", "program": "dft", "known_error": "In our tests on 74 crystals, none a known magnet or with a U, 83 quadrupole couplings lay typically 10% from the measured ones, but small ones can be far off, and in four salts with nearly degenerate d orbitals Fe's Mössbauer splittings were mostly 1.6 to 3 times too large."}, "notes": ["The gradients are for atoms at rest. Vzz is the tensor's principal value of largest size. A coupling is the size of eQVzz/h, for the isotope's tabulated quadrupole moment Q (Stone, IAEA, INDC(NDS)-0833, 2021). A site's number counts its element's sites in the structure's order.", "Spin–orbit coupling is left out, which can move the gradients at and beside Gd and Sb. In our tests it moved some heavy elements' by next to nothing, and Bi's in Bi₂Se₃ by over half.", "The gradient at Gd is less sure than the known error says: in our tests on three metals, Gd's was 0.4 to 1.6 times the measured one.", "The gradients are those of the magnetic state, whose order, uneven filling of the orbitals or slight distortion can give a site a gradient or an asymmetry that the structure's symmetry forbids. Where it makes a site's atoms differ, the largest is given. An NQR line leaves out the hyperfine field of that order, which would split it.", "The remaining notes are on the crystal's structure and ground state.", "The gap in r²SCAN is typically 20 to 30% too narrow, by our tests.", "r²SCAN can choose the wrong magnetic order, or give one to a crystal that really has none."], "caution": "Some of these results are doubtful; see the notes after them.", "values": {"sites": {"Gd": {"Vzz_1e21_V_per_m2": -14.7, "asymmetry": 0.69, "isotope": "155Gd", "quadrupole_coupling_size_MHz": 450, "highest_NQR_line_MHz": 242}, "Mg1": {"Vzz_1e21_V_per_m2": -4.75, "asymmetry": 0.0, "isotope": "25Mg", "quadrupole_coupling_size_MHz": 22.8, "highest_NQR_line_MHz": 6.85}, "Mg2": {"Vzz_1e21_V_per_m2": 1.32, "asymmetry": 0.0, "isotope": "25Mg", "quadrupole_coupling_size_MHz": 6.33, "highest_NQR_line_MHz": 1.9}, "Sb": {"Vzz_1e21_V_per_m2": -15.4, "asymmetry": 0.23, "Vzz_axis": "along c (towards a neighbouring O)", "isotope": "121Sb", "quadrupole_coupling_size_MHz": 202, "highest_NQR_line_MHz": 59.9}, "O1": {"Vzz_1e21_V_per_m2": 1.61, "asymmetry": 0.01, "isotope": "17O", "quadrupole_coupling_size_MHz": 0.997, "highest_NQR_line_MHz": 0.299}, "O2": {"Vzz_1e21_V_per_m2": 7.84, "asymmetry": 0.87, "isotope": "17O", "quadrupole_coupling_size_MHz": 4.85, "highest_NQR_line_MHz": 1.31}, "O3": {"Vzz_1e21_V_per_m2": 8.11, "asymmetry": 0.15, "isotope": "17O", "quadrupole_coupling_size_MHz": 5.02, "highest_NQR_line_MHz": 1.5}}}, "structure": {"cell": {"a": 7.359, "c": 17.374}, "sites": [["Gd", "9d", 0.5, 0, 0.5], ["Mg", "3a", 0, 0, 0], ["Mg", "3b", 0, 0, 0.5], ["Sb", "9e", 0.5, 0, 0], ["O", "6c", 0, 0, 0.1152], ["O", "18h", 0.1352, 0.8648, 0.6886], ["O", "18h", 0.145, 0.855, 0.4436]], "relaxed_in": "r²SCAN", "starting_structure": "a guess, made by putting other elements into another crystal's structure, and relaxing or resizing it with learned potentials"}, "ground_state": {"method": "r²SCAN", "program": "dft", "energy_above_hull_meV_per_atom": 0, "magnetic_order": "ferrimagnetic", "kind_of_order_is_decided_in_this_method": false}, "notes_on_the_results": {"notes": ["By Löwdin's projections, Sb's p orbital along the axis of Vzz holds 0.60 electrons, and the two across it 0.59 each on average. These counts move charge from anions to cations, so they compare only between sites with like neighbours, and to about 0.03 electron. In our tests an imbalance of under 0.2 electron followed the gradient poorly.", "Where the asymmetry is near 1, Vzz's sign and axis say little.", "The remaining notes are on the crystal's structure and ground state.", "The magnetic order is undecided, since the lowest states are too close to rank with confidence.", "The gap depends on the order: in r²SCAN and on the same k-points, another state, with opposed spins and no net moment, has a gap that is 0.14 eV wider."]}, "run_times": {"this_property": ["r²SCAN single point with electric field gradients (22 atoms, 196 k-points, spin-polarised): 83 s on 16 vCPUs (Intel Xeon).", "r²SCAN single point (22 atoms, 196 k-points, spin-polarised): 1.8 min on 16 vCPUs (Intel Xeon).", "Together these used 50 vCPU-minutes."]}}